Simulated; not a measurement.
{"film": "amorphous InGaZnO₄", "defect": "one added H", "method": "Plane-wave PAW DFT in VASP 6.6.1, with the potentials In_d, Ga_d_GW, Zn, O and H, at 450 eV, in a periodic amorphous cell of about 72 metal atoms, made self-consistent at the one k-point (¼, ¼, ¼). Each run begins with a rough one in PBEsol, which in a charged cell gives a BRMIX warning, as it starts from neutral atoms. Every run is a single point at a structure that r²SCAN relaxed in our DFT code, in a cell that a learned potential had quenched. A defect's structure is a minimum from a search about one site. It needn't be the lowest there, nor its charge the stable one. The cell has one defect for about 100 O, and a uniform background cancels any charge. Its O are matched to the perfect film's by the least movement, which also names any vacant site, and a distance from the defect is from the nearest of that site and its H. r²SCAN and LAK are meta-GGAs, and HSE06 is a screened hybrid. A quadrupole coupling, as NMR sees it, is C_Q = eQV_zz/h, where V_zz is the largest principal value in size of the electric field gradient at the nucleus, with the atoms at rest and no spin. η is that tensor's asymmetry, from 0 to 1, and near 1 the sign of C_Q means little. Q is 2.85783 for ²H, −25.58 for ¹⁷O, 772 for ¹¹⁵In, 107 for ⁷¹Ga and 122 for ⁶⁷Zn, in mb (Pyykkö, Mol. Phys. 116, 1328, 2018), the last good to 8%. The cores are frozen, so their polarisation is left out. The atoms described are any H, any hydroxyl's O, the nearest metal to any H on metal and, where electrons are trapped, the nearby metal or pair of metals whose spheres gain most s electrons in r²SCAN. Beside an H, those must also match the metals that hold the electrons in our DFT code. If that leaves no O or no metal, the most changed one is added, which is that within 4 Å whose 1s level the defect moves most, up or down. In, Ga and Zn count as bonded to O within 2.65, 2.35 and 2.5 Å, and to H within 2.45, 2.2 and 2.25, and H to O within 1.3.", "film's_making": "The film is modelled by 8 cubic, periodic and stoichiometric cells of 168 atoms, with no surface and no hydrogen of their own. A learned potential cooled each from a melt, at 10 K/ps from 1,900 to 700 K, at no pressure. r²SCAN relaxed the cells to zero pressure, though a cube keeps a shear stress of about 1 GPa, and aged them: it put a vacancy (neutral, and +2) or a proton at each O, or a hydride beside each metal atom, relaxed, undid that and relaxed again, and kept any form that was over 0.04 eV lower with no O–O or metal–metal bond. A wider search can still find lower ones. A sputtered or ALD film isn't made so, and its structure may differ.", "known_errors": "Against PySCF's r²SCAN with all electrons in 11 small molecules, the gradients at In, Ga and Zn were on average 10 to 12% too small with the usual potentials, and 2 to 4% with semicore ones, which free the next s and p shells. With either they were about 4% too small at O, and 3% too large at H. In four cells of amorphous InGaZnO₄, semicore potentials raised In's by 10%, Ga's by 9% and Zn's by 4%. No value here is corrected for that. In five defects' cells with the usual potentials, a cutoff of 600 eV or four k-points moved an element's in r²SCAN by under 1% on average. No larger cell was tried, and no second code has repeated a film.", "lab_check": "Against seven measured couplings of Zn, Ga and O in crystalline oxides and hydroxides, r²SCAN's median miss was 20%, which misses our bar of 15%, LAK's 20% and HSE06's 18%. r²SCAN's were 20 to 26% too small at three Ga, 43% at the one Zn, and up to 17% too large at three O. With semicore potentials, which we tried afterwards, its median miss was 18%. We found none at In or H, or in a film.", "series": "Quadrupole couplings: added H atoms in amorphous InGaZnO₄", "cell": {"name": "cell 6, site 119", "atoms_with_no_defect": "In24 Ga24 Zn24 O96", "side_Å": 12.75, "film's_density_g/cm³": 5.84}, "charge": "−1", "hydrogen_is": "a hydroxyl", "atoms_within_4_Å_of_the_defect_or_described_below,_by_their_numbers_in_this_cell,_xyz_in_Å": "H 168: 0.00 0.00 0.00; O 106: 0.67 -0.36 -0.63; O 146: -1.39 0.33 0.77; In 16: -0.99 -1.69 -1.67; O 91: 1.12 2.34 -0.41; Zn 52: 2.61 -0.23 -0.27; O 83: -0.41 -2.60 0.26; Ga 38: 1.61 1.66 1.30; In 8: -1.19 -1.44 1.93; In 14: 0.88 1.29 -2.24; Zn 69: -1.24 2.28 0.98; O 127: -0.83 0.22 -2.75; Ga 37: -3.11 0.16 -0.08; O 116: 0.73 -1.43 2.93; Zn 61: 1.49 -2.99 -0.45; O 162: 0.22 2.46 2.32; O 118: -2.94 -1.17 -1.38; O 124: -2.77 1.66 -1.32; O 119: 2.64 -0.03 -2.31; O 102: 0.86 -2.59 -2.28; Zn 60: 2.26 -0.20 2.77; O 74: 3.25 -2.09 -0.13; O 85: -3.59 -0.99 1.41", "about_this_form": ["Its H is bonded as at charge +1, and metals nearby trap the two further electrons. Except in Ga-rich films with no In, such forms nearly always lie over their site's form at +1 in HSE06, even with the Fermi level at the conduction edge."], "nuclei": [{"nucleus": "²H of atom 168", "is": "a hydroxyl's H", "neighbours_(and_how_many_O_each_metal_has)": "nearest O at 0.990 and 1.62 Å; its O has Zn at 1.98 Å (4 O), In at 2.32 Å (6 O), In at 2.37 Å (7 O)", "C_Q_MHz": {"r²SCAN": 0.209, "LAK": 0.206, "HSE06": 0.21}, "η": {"r²SCAN": 0.04, "LAK": 0.05, "HSE06": 0.04}}, {"nucleus": "¹⁷O of atom 106", "is": "a hydroxyl's O", "neighbours_(and_how_many_O_each_metal_has)": "Zn at 1.98 Å (4 O), In at 2.32 Å (6 O), In at 2.37 Å (7 O); H at 0.990 Å", "from_the_defect_Å": 0.99, "in_the_perfect_film": "Ga at 1.83 Å (4 O), Zn at 1.90 Å (4 O), Zn at 1.93 Å (4 O)", "moved_from_there_Å": 2.13, "in_the_perfect_film_in_r²SCAN": {"C_Q_MHz": 2.75, "η": 0.1}, "C_Q_MHz": {"r²SCAN": -4.65, "LAK": -4.94, "HSE06": -4.65}, "η": {"r²SCAN": 0.69, "LAK": 0.62, "HSE06": 0.68}}, {"nucleus": "⁷¹Ga of atom 38", "is": "a metal with a share of the trapped electrons", "neighbours": "O at 1.89, 1.90 and 1.91 Å; nearest metal Zn at 2.46 Å", "from_the_defect_Å": 2.65, "in_the_perfect_film": "O at 1.83, 1.83, 1.84 and 1.84 Å; nearest metal Zn at 2.75 Å", "moved_from_there_Å": 0.42, "s_electrons_gained_in_r²SCAN": 0.1, "in_the_perfect_film_in_r²SCAN": {"C_Q_MHz": 9.5, "η": 0.22}, "C_Q_MHz": {"r²SCAN": -20.0, "LAK": -21.6, "HSE06": -21.6}, "η": {"r²SCAN": 0.49, "LAK": 0.45, "HSE06": 0.46}}, {"nucleus": "⁶⁷Zn of atom 60", "is": "a metal with a share of the trapped electrons", "neighbours": "O at 1.96, 1.99 and 2.11 Å; nearest metal Ga at 2.46 Å", "from_the_defect_Å": 3.58, "in_the_perfect_film": "O at 1.91, 1.93, 1.98 and 2.03 Å; nearest metal Zn at 2.92 Å", "moved_from_there_Å": 0.28, "s_electrons_gained_in_r²SCAN": 0.05, "in_the_perfect_film_in_r²SCAN": {"C_Q_MHz": 20.4, "η": 0.85}, "C_Q_MHz": {"r²SCAN": 17.3, "LAK": 18.2, "HSE06": 18.4}, "η": {"r²SCAN": 0.17, "LAK": 0.18, "HSE06": 0.2}}], "other_atoms_within_4_Å": {"columns": "the atom (and its neighbours), its distance from the defect in Å, C_Q in MHz in the perfect film in r²SCAN, the same here in r²SCAN, LAK and HSE06, and η here in r²SCAN", "rows": ["O 146 (InGaZn) 1.62 4.67 4.25 4.03 4.43 0.55", "In 16 (7 O, was 6 O) 2.57 -310 -287 -286 -303 0.88", "O 91 (InGaZn) 2.63 3.96 -3.34 -3.19 -3.51 0.96", "Zn 52 (4 O) 2.63 -20.4 -10.4 -10.3 -10.6 0.40", "O 83 (In2Zn2) 2.65 -1.83 -2.96 -2.84 -3.04 0.86", "In 8 (5 O, was 4 O) 2.68 -284 -232 -229 245 1.00", "In 14 (6 O) 2.74 -182 -192 -191 -200 0.14", "Zn 69 (4 O) 2.78 -19.7 21.3 21.9 21.7 0.56", "O 127 (In2Ga2) 2.88 2.67 2.02 1.91 2.12 0.61", "Ga 37 (5 O) 3.12 13.0 11.4 11.6 11.8 0.43", "O 116 (InGaZn, was In2GaZn) 3.34 3.39 4.30 3.99 4.56 0.25", "Zn 61 (4 O) 3.37 -14.9 -13.2 -13.5 -13.7 0.27", "O 162 (InGaZn) 3.39 5.52 5.01 4.68 5.24 0.70", "O 118 (In2Ga) 3.45 5.87 6.04 5.64 6.31 0.46", "O 124 (InGa2) 3.49 -4.01 -4.00 -3.87 -4.09 0.63", "O 119 (In3Zn) 3.51 -1.97 -2.69 -2.54 -2.79 0.54", "O 102 (In2GaZn) 3.56 1.52 1.75 1.69 1.81 0.30", "O 74 (GaZn3) 3.87 1.91 -2.20 -2.18 -2.29 0.69", "O 85 (In2GaZn, was InGaZn) 3.98 4.94 -2.57 -2.40 -2.75 0.99"]}, "run_times": ["r²SCAN ground state, with core levels and field gradients, in VASP, 2 runs (168 to 169 atoms): 497 to 942 s each on 16 vCPUs (AMD EPYC, Intel Xeon).", "LAK ground state, with core levels and field gradients, in VASP (169 atoms): 715 s on 16 vCPUs (Intel Xeon).", "HSE06 ground state, with core levels and field gradients, in VASP (169 atoms): 2,199 s on 16 vCPUs (AMD EPYC)."]}